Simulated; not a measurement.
{"material": "amorphous SiO₂/largely crystalline HfO₂ with an oxide layer of 50% Mg and 50% Sm", "family": "dipole layers between amorphous silica and largely crystalline hafnia", "design": {"dopant": "Mg", "codopant": "Sm", "share": 50}, "added_cations_1e14_per_cm2": {"Mg": 3.63, "Sm": 3.63}, "method": "Learned potentials made this structure. NEP89 quenched the two films, and PET-MAD relaxed them, and then, with every mass set to 25 u, melted the middle of the stack at 5000 K, held it at 3200 K for 4.5 ps, cooled it to 1400 K in 9 ps and then to 100 K, and relaxed it. r²SCAN in our DFT code at 500 eV (PAW, Γ point, dipole correction) then relaxed it for up to 12 steps, towards 0.12 eV/Å. Atoms tagged 0 stayed where the potentials put them, and those tagged 2 moved as one body. The undoped stacks' and crystalline oxides' values were calculated beforehand in our DFT code, with the same PAW files. A threshold shift is the vacuum step of a blank, which is the same stack with a layer of HfO₂, less this stack's. The learned potential is poor for open 4f shells, so it melted Y in place of Sm, and only the DFT relaxation tells the two apart. There Sm is trivalent, with its 4f electrons held in the core, so their levels are left out of the gap.", "check_against_measurements": "This method missed its check: for six elements, differences between mean shifts were 0.32 V off, where 0.25 was allowed and predicting no change gives 0.44. That supports a large change's direction, and not its size. The other quantities are unchecked. No measured shift was compared for Sm.", "limits": "There is no silicon channel, gate metal or fixed charge, and the layer was put at the interface by hand. The potentials have no explicit long-range electrostatics. PET-MAD's energies favour large dipoles more than r²SCAN's do, so it probably exaggerates differences between layers. The slab's free faces can set its gap. The melt's height is fixed by an assumed volume for each oxide, which the added thickness mostly repeats.", "note": "This is one small glass. Its step scatters from glass to glass by 0.6 to 1.2 V, depending on the layer, so only the mean of many is a prediction. A state's shares are as our DFT code divides it among the atoms, and another division would give other shares.", "caution": "Some of these results are doubtful; see the notes after them.", "zero_of_the_shifts": "The blank only adds HfO₂ to HfO₂, which should shift nothing, yet its vacuum step lies 0.26 ± 0.05 V from that of the stack with no layer, for an unknown cause. So the zero of these shifts is unsure by about that much, and those from the blank were mostly more negative than the measured ones.", "threshold_shift_of_all_cells_V": {"mean": -0.436, "standard_error": 0.072, "cells": 128, "mean_from_the_stack_with_no_layer": -0.172}, "r2SCAN": {"vacuum_step_hafnia_less_silica_eV": -0.845, "slab_gap_eV": 4.237, "highest_filled_state_shares": {"Si": 0.0, "O": 0.93, "Hf": 0.06, "Mg": 0.0, "Sm": 0.01}, "lowest_empty_state_shares": {"Si": 0.0, "O": 0.39, "Hf": 0.61, "Mg": 0.0, "Sm": 0.0}, "threshold_shift_V": -1.557, "largest_force_left_eV_per_angstrom": 0.067, "dopants": {"Mg": {"effective_coordination_number": 4.34, "oxygen_bond_angstrom": 2.014, "share_of_its_oxygens_on_Si": 0.56, "share_of_its_oxygens_on_Hf": 0.72}, "Sm": {"effective_coordination_number": 5.61, "oxygen_bond_angstrom": 2.345, "share_of_its_oxygens_on_Si": 0.44, "share_of_its_oxygens_on_Hf": 0.5}}, "Si_O_Si_bridges": 42, "oxygens_on_one_Si": 12, "O_O_bonds": 0}, "structure_from_the_learned_potentials": {"cell_angstrom": [10.5, 10.5, 28.0], "elements": "Si O O O O O Si Si Si O O Si O O O O Si O Si O O Si Si O O O Si O O Si O O Si Si O Si O Si O O Si Si Si O O O O O Si O O O O O O O O O Si O O O Si O Si O Si O O O Si O Hf Hf Hf O O O O O O O O O O O O Hf Hf Hf O O Hf Hf Hf O Hf Hf O Hf Hf O O O O O Hf O O O Hf Hf O Hf O O O Hf O Hf O O O O O O O O Hf O O O O O O Hf Hf Hf O Hf O O O O Mg Sm Sm Mg O O O O O Mg O O O Sm Mg O Sm O", "tags": "111000101110100101011000000101000111100011001001010100101011011010010101222211222112211111121122212121211122111121112212211112222212212122211122111111111111111111", "positions_angstrom": [[8.443, 9.522, 11.324], [9.42, 5.068, 9.576], [6.435, 1.266, 10.017], [1.648, 9.165, 5.444], [3.771, 7.743, 5.066], [7.476, 1.032, 5.707], [0.159, 2.649, 12.467], [8.667, 5.42, 8.12], [6.121, 7.922, 11.132], [9.969, 9.284, 11.786], [6.324, 3.722, 10.638], [5.131, 8.196, 5.853], [1.872, 9.151, 11.097], [7.151, 5.95, 8.0], [3.136, 3.356, 7.009], [5.962, 6.413, 10.556], [9.757, 3.975, 6.098], [8.744, 7.747, 14.409], [4.71, 3.02, 6.981], [4.185, 2.095, 11.081], [1.635, 4.406, 9.128], [0.182, 9.459, 6.06], [2.316, 7.725, 5.762], [6.136, 0.165, 7.729], [9.752, 8.157, 5.723], [8.655, 4.036, 7.286], [6.038, 0.501, 6.17], [0.867, 1.137, 12.213], [9.465, 2.635, 5.293], [0.479, 5.004, 10.127], [4.958, 1.707, 6.043], [1.26, 6.576, 5.343], [10.224, 6.617, 5.908], [2.244, 7.525, 10.971], [0.882, 3.202, 13.796], [5.36, 2.521, 10.062], [5.537, 7.998, 12.626], [5.891, 5.716, 7.011], [1.317, 1.88, 8.311], [0.708, 3.971, 6.815], [6.591, 10.294, 9.271], [5.666, 5.072, 11.486], [0.189, 0.71, 8.47], [9.818, 6.382, 7.479], [4.417, 0.219, 15.837], [0.458, 9.828, 7.636], [9.933, 0.17, 5.344], [8.122, 9.908, 9.704], [9.016, 1.282, 6.06], [0.575, 3.915, 11.401], [6.062, 6.858, 5.837], [0.095, 0.426, 10.003], [9.345, 1.273, 7.681], [4.539, 5.926, 7.903], [3.358, 7.489, 9.747], [2.402, 7.455, 7.372], [7.731, 8.068, 11.478], [9.585, 5.311, 5.17], [0.69, 10.242, 11.347], [0.996, 6.482, 10.571], [4.741, 8.423, 7.424], [2.708, 6.954, 12.408], [4.562, 1.934, 12.708], [5.104, 2.772, 8.526], [3.345, 0.028, 14.634], [5.697, 9.625, 5.347], [1.774, 3.389, 7.88], [6.412, 5.194, 12.905], [5.662, 4.224, 6.412], [7.064, 10.102, 14.931], [3.788, 7.325, 8.179], [5.734, 9.114, 10.036], [4.361, 4.686, 22.494], [7.861, 9.938, 22.512], [6.111, 2.021, 21.397], [7.861, 0.906, 21.12], [2.365, 9.879, 18.247], [3.955, 3.103, 13.658], [6.112, 8.644, 22.881], [4.362, 3.433, 20.909], [7.865, 8.687, 20.927], [6.15, 7.821, 19.1], [4.089, 2.748, 16.937], [6.109, 5.833, 22.927], [6.108, 0.587, 22.933], [0.843, 1.921, 17.29], [6.108, 2.744, 19.239], [8.703, 9.162, 15.654], [4.178, 8.866, 18.754], [6.174, 6.633, 17.195], [4.36, 7.71, 17.095], [4.361, 0.905, 21.112], [9.643, 6.023, 17.648], [0.881, 3.502, 18.693], [4.36, 9.94, 22.509], [0.86, 0.907, 21.113], [0.861, 4.687, 22.5], [7.959, 3.512, 18.786], [4.363, 8.685, 20.926], [7.663, 1.269, 14.135], [7.859, 4.685, 22.498], [9.062, 2.539, 12.607], [2.611, 0.59, 22.93], [6.033, 6.424, 15.248], [4.801, 0.179, 18.265], [7.887, 0.233, 12.199], [2.612, 7.276, 21.406], [9.607, 3.394, 22.873], [9.666, 2.229, 19.311], [8.099, 7.666, 17.111], [4.266, 3.561, 18.771], [0.772, 8.741, 18.673], [9.614, 8.646, 22.883], [8.046, 8.831, 18.862], [4.94, 5.087, 17.544], [9.667, 10.043, 19.272], [7.862, 6.161, 21.114], [9.61, 2.024, 21.401], [6.17, 1.998, 12.757], [9.612, 7.277, 21.408], [2.613, 5.834, 22.927], [2.694, 2.171, 19.178], [9.555, 7.424, 19.251], [10.296, 9.569, 16.937], [2.582, 7.567, 19.267], [2.612, 3.394, 22.865], [0.856, 3.434, 20.915], [9.612, 0.589, 22.934], [2.611, 2.023, 21.396], [7.86, 3.434, 20.912], [3.258, 5.519, 14.958], [9.611, 5.834, 22.927], [0.862, 6.158, 21.113], [9.709, 4.726, 19.139], [0.861, 8.684, 20.926], [9.531, 0.892, 17.677], [0.861, 9.94, 22.508], [6.112, 7.276, 21.406], [6.11, 3.392, 22.866], [3.043, 1.031, 17.265], [0.567, 4.695, 17.011], [4.1, 4.8, 11.547], [4.362, 6.159, 21.109], [2.611, 8.646, 22.88], [6.125, 0.793, 16.711], [5.189, 4.038, 15.263], [4.116, 7.439, 14.153], [7.213, 6.891, 13.603], [2.55, 4.701, 18.818], [8.14, 2.282, 17.325], [3.91, 0.54, 13.191], [9.38, 0.871, 15.259], [7.69, 10.231, 17.502], [7.604, 2.11, 11.419], [7.671, 5.175, 17.607], [2.187, 0.942, 15.33], [0.755, 7.244, 17.312], [2.592, 6.096, 17.162], [0.586, 1.948, 15.276], [2.857, 9.025, 14.511], [2.526, 4.688, 13.014], [6.515, 2.326, 15.342]]}, "structure_after_r2SCAN": {"cell_angstrom": [10.5, 10.5, 28.0], "elements": "Si O O O O O Si Si Si O O Si O O O O Si O Si O O Si Si O O O Si O O Si O O Si Si O Si O Si O O Si Si Si O O O O O Si O O O O O O O O O Si O O O Si O Si O Si O O O Si O Hf Hf Hf O O O O O O O O O O O O Hf Hf Hf O O Hf Hf Hf O Hf Hf O Hf Hf O O O O O Hf O O O Hf Hf O Hf O O O Hf O Hf O O O O O O O O Hf O O O O O O Hf Hf Hf O Hf O O O O Mg Sm Sm Mg O O O O O Mg O O O Sm Mg O Sm O", "tags": "111000101110100101011000000101000111100011001001010100101011011010010101222211222112211111121122212121211122111121112212211112222212212122211122111111111111111111", "positions_angstrom": [[8.452, 9.556, 11.304], [9.423, 5.111, 9.57], [6.392, 1.269, 10.027], [1.648, 9.165, 5.444], [3.771, 7.743, 5.066], [7.476, 1.032, 5.707], [0.11, 2.705, 12.432], [8.667, 5.42, 8.12], [6.176, 7.932, 11.107], [9.971, 9.356, 11.809], [6.334, 3.734, 10.642], [5.131, 8.196, 5.853], [1.849, 9.22, 11.016], [7.151, 5.95, 8.0], [3.136, 3.356, 7.009], [6.018, 6.423, 10.546], [9.757, 3.975, 6.098], [8.843, 7.8, 14.362], [4.71, 3.02, 6.981], [4.144, 2.158, 11.053], [1.637, 4.434, 9.103], [0.182, 9.459, 6.06], [2.316, 7.725, 5.762], [6.136, 0.165, 7.729], [9.752, 8.157, 5.723], [8.655, 4.036, 7.286], [6.038, 0.501, 6.17], [0.854, 1.208, 12.205], [9.465, 2.635, 5.293], [0.484, 5.028, 10.104], [4.958, 1.707, 6.043], [1.26, 6.576, 5.343], [10.224, 6.617, 5.908], [2.26, 7.604, 10.951], [0.777, 3.344, 13.746], [5.345, 2.552, 10.063], [5.626, 8.047, 12.606], [5.891, 5.716, 7.011], [1.317, 1.88, 8.311], [0.708, 3.971, 6.815], [6.59, 10.313, 9.27], [5.678, 5.099, 11.476], [0.189, 0.71, 8.47], [9.818, 6.382, 7.479], [4.249, 0.232, 15.719], [0.458, 9.828, 7.636], [9.933, 0.17, 5.344], [8.134, 9.959, 9.688], [9.016, 1.282, 6.06], [0.517, 3.903, 11.319], [6.062, 6.858, 5.837], [0.062, 0.477, 10.007], [9.345, 1.273, 7.681], [4.539, 5.926, 7.903], [3.366, 7.533, 9.73], [2.402, 7.455, 7.372], [7.795, 8.075, 11.416], [9.585, 5.311, 5.17], [0.686, 10.308, 11.348], [1.046, 6.477, 10.609], [4.741, 8.423, 7.424], [2.783, 7.123, 12.384], [4.498, 2.004, 12.682], [5.104, 2.772, 8.526], [3.122, 0.165, 14.544], [5.697, 9.625, 5.347], [1.774, 3.389, 7.88], [6.399, 5.215, 12.916], [5.662, 4.224, 6.412], [7.058, 10.099, 14.936], [3.788, 7.325, 8.179], [5.76, 9.107, 10.01], [4.38, 4.91, 22.413], [7.88, 10.162, 22.431], [6.13, 2.245, 21.316], [7.88, 1.13, 21.038], [2.36, 10.086, 18.194], [3.923, 3.196, 13.611], [6.132, 8.868, 22.8], [4.381, 3.657, 20.828], [7.884, 8.912, 20.846], [6.155, 8.06, 19.022], [4.057, 2.926, 16.848], [6.128, 6.057, 22.845], [6.127, 0.811, 22.852], [0.868, 2.097, 17.25], [6.162, 2.928, 19.114], [8.799, 9.256, 15.561], [4.177, 9.072, 18.677], [6.188, 6.851, 17.162], [4.4, 7.95, 16.974], [4.38, 1.129, 21.031], [9.653, 6.227, 17.588], [0.89, 3.697, 18.636], [4.379, 10.164, 22.428], [0.88, 1.131, 21.032], [0.88, 4.911, 22.418], [8.001, 3.74, 18.683], [4.382, 8.909, 20.844], [7.62, 1.294, 14.12], [7.878, 4.91, 22.416], [9.015, 2.558, 12.572], [2.63, 0.814, 22.849], [6.122, 6.587, 15.224], [4.778, 0.366, 18.144], [7.831, 0.23, 12.185], [2.632, 7.5, 21.325], [9.626, 3.618, 22.791], [9.647, 2.424, 19.25], [8.086, 7.937, 17.045], [4.298, 3.719, 18.684], [0.772, 8.954, 18.605], [9.633, 8.87, 22.801], [8.061, 9.097, 18.801], [4.969, 5.29, 17.528], [9.687, 10.266, 19.219], [7.88, 6.385, 21.033], [9.629, 2.248, 21.32], [6.112, 2.019, 12.755], [9.631, 7.501, 21.326], [2.632, 6.058, 22.846], [2.708, 2.347, 19.103], [9.548, 7.648, 19.172], [10.295, 9.784, 16.896], [2.597, 7.768, 19.174], [2.631, 3.618, 22.784], [0.875, 3.658, 20.834], [9.631, 0.813, 22.853], [2.63, 2.247, 21.314], [7.879, 3.658, 20.831], [3.33, 5.697, 14.89], [9.63, 6.058, 22.846], [0.882, 6.383, 21.032], [9.739, 4.95, 19.086], [0.88, 8.908, 20.844], [9.512, 1.118, 17.608], [0.88, 10.165, 22.427], [6.131, 7.5, 21.324], [6.129, 3.616, 22.785], [2.975, 1.237, 17.177], [0.588, 4.89, 16.959], [4.11, 4.86, 11.46], [4.381, 6.383, 21.027], [2.63, 8.87, 22.798], [5.996, 0.707, 16.551], [5.283, 4.199, 15.172], [4.129, 7.737, 14.225], [7.254, 6.962, 13.587], [2.572, 4.854, 18.794], [8.495, 2.779, 17.093], [3.788, 0.625, 13.122], [9.358, 0.97, 15.168], [7.675, 10.579, 17.518], [7.567, 2.114, 11.407], [7.677, 5.445, 17.598], [2.09, 1.19, 15.248], [0.722, 7.47, 17.231], [2.602, 6.269, 17.109], [0.48, 2.192, 15.266], [2.533, 9.203, 14.381], [2.483, 4.856, 12.966], [6.498, 2.293, 15.366]]}, "notes_on_the_results": {"known_limit": "Where our DFT code holds a lanthanide's 4f shell in the core, it uses pslibrary's PAW files with an added f projector. That projector was set by agreement with VASP, so a repeat in VASP isn't wholly independent. "}, "run_times": ["melt and quench of 2 cells with the learned potential PET-MAD, 64 runs (162 atoms): 2,073 to 5,385 s each on 4 vCPUs (AMD EPYC, Intel Xeon).", "r²SCAN relaxation in our DFT code, 128 runs (162 atoms): 126 to 837 s each on 16 vCPUs (AMD EPYC, Intel Xeon).", "HSE06 single point in our DFT code, 4 runs (162 atoms): 454 to 574 s each on 16 vCPUs (AMD EPYC)."]}